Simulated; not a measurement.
{"formula": "Zn2SeS", "space_group": "P3m1", "property": "point defect", "of": {"defect": "Se on Zn's site", "site": ["Zn", "1b", "1/3", "2/3", 0.4775]}, "method": {"name": "DD-RSH-CAM supercell at one k-point, with the atoms held where r²SCAN left them after a search in PBEsol, and corrected for its size", "program": "VASP 6.6.1, with our DFT code for the band gap and the permittivities, and pydefect 0.10.1 for the correction", "known_error": "This sort of defect wasn't checked systematically, but donors' levels deeper than 0.1 eV were 0.4 eV from measured ones on average, and anion vacancies' 0.2 eV."}, "notes": ["Only the nearest neighbours are listed, so longer bonds may be left out.", "The remaining notes are on the crystal's structure and ground state.", "The gap in r²SCAN is typically 20 to 30% too narrow, by our tests."], "caution": "The crystal's structure or ground state is in some doubt; see the notes after the results.", "structure": {"cell": {"a": 3.903, "c": 6.411}, "sites": [["Zn", "1a", 0, 0, 0], ["Zn", "1b", "1/3", "2/3", 0.4775], ["Se", "1a", 0, 0, 0.6166], ["S", "1b", "1/3", "2/3", 0.1136]], "relaxed_in": "r²SCAN", "starting_structure": "a calculated one from the Open Quantum Materials Database"}, "values": {"host_band_gap_eV": 3.28, "stable_charges": [2, 1, 0, -2], "further_charges_may_be_stable": true, "transition_levels": [{"charges": "+2/+1", "above_valence_band_eV": 0.55, "below_conduction_band_eV": 2.73}, {"charges": "+1/0", "above_valence_band_eV": 1.07, "below_conduction_band_eV": 2.22}, {"charges": "0/-2", "above_valence_band_eV": 2.13, "below_conduction_band_eV": 1.16}]}, "ground_state": {"method": "r²SCAN", "program": "our DFT code", "energy_above_hull_meV_per_atom": 16, "magnetic_order": "none"}, "notes_on_the_results": {"notes": ["Charges from +4 to −2 were calculated, in a supercell of 48 atoms whose images lie 10.1 Å apart. There, at one mean-value k-point, away from Γ, VASP relaxed 26 defect structures with PBEsol, and then, with r²SCAN, the best at each charge that the defect held. A relaxation stops, often at its first step in the second functional, once it is predicted to gain under 4 meV more in the first or 8 meV in the second, and that gain is counted. One that runs out of steps may have up to 50 meV left. The size correction (after Kumagai and Oba) uses a static permittivity of 8.7 to 9.2 by axis. Of two sites it is on the one that is lowest at a charge of +4, by 0.53 eV in PBEsol. Its other charges were started only there, and on another site its levels may differ.", "VASP then ran DD-RSH-CAM on five of the defect's structures and on the perfect cell, with the atoms held. Those are the states that were stable in r²SCAN or might become so, and the hybrid hasn't tested any other charge. The valence-band top is the perfect cell's highest level, moved by r²SCAN's step from its k-point to the true top, and the gap of 3.3 eV is DD-RSH-CAM's by our DFT code. DD-RSH-CAM's share of exact exchange falls from 100% at short range to 17% at long range, which is the inverse of the crystal's electronic permittivity, and is half way between at 0.4 Å.", "As the Fermi level rises through the gap, the defect's charge goes from +2 to +1, then 0, then −2. (+2/+1) lies 0.55 eV above the valence-band top and 2.73 eV below the conduction-band bottom. (+1/0) lies 1.07 eV above the valence-band top and 2.22 eV below the conduction-band bottom. (0/−2) lies 2.13 eV above the valence-band top and 1.16 eV below the conduction-band bottom. It takes more than one electron at once, but there the charge −1 lies 0.07 eV higher, so near that a negative U isn't shown.", "Counting from the valence-band top, the study from r²SCAN's energies, in HSE06's gap of 2.7 eV, has (+2/+1) at 0.29 eV; (+1/0) at 0.76 eV; (0/−2) at 1.72 eV. That puts (+2/+1) 2.37 eV, (+1/0) 1.90 eV and (0/−2) 0.93 eV below HSE06's conduction-band bottom.", "At a charge of +2, it has 3 Se at 2.47 to 2.51 Å and 1 S at 2.64 Å, where Zn had 1 S at 2.33 Å and 3 Se at 2.42 Å. At a charge of +1, with one unpaired electron and 88% of the atoms' spin on two Se, it has 3 Se at 2.48 to 2.98 Å and 1 S at 2.54 Å, where Zn had 1 S at 2.33 Å and 3 Se at 2.42 Å, and lies 0.6 Å off the site. At a charge of 0, it has 1 S at 2.48 Å and 2 Se at 2.50 Å, where Zn had 1 S at 2.33 Å and 3 Se at 2.42 Å (of which 1 Se is now 3.26 Å away), and lies 0.9 Å off the site. At a charge of −2, it has 1 S at 2.25 Å, 1 Zn at 2.37 Å and 1 Se at 2.81 Å, where Zn had 1 S at 2.33 Å and 3 Se at 2.42 Å (of which 2 Se are now 3.42 Å away), and lies 1.5 Å off the site, and one S atom has moved 1.0 Å away from the defect's site.", "The remaining notes are on the crystal's structure and ground state.", "Another structure of this formula, one from the Materials Project in space group P-4m2, lies 6 meV per atom below the crystal."]}, "run_times": {"this_property": ["Our DFT code, r²SCAN DFPT permittivity and Born charges with their ground state (4 atoms, 240 k-points, further k-points of its own for the field's response): 21 s on 4 vCPUs (AMD EPYC).", "Our DFT code, RPA@r²SCAN dielectric matrix at one q-point with its ground state (4 atoms, 9 k-points, 759 empty bands, 150 eV screening cutoff): 16 s on 4 vCPUs (AMD EPYC).", "Our DFT code, DD-RSH-CAM single point (4 atoms, 144 k-points): 18 s on 16 vCPUs (AMD EPYC).", "Our DFT code, r²SCAN single point (4 atoms, 144 k-points): 4 s on 4 vCPUs (AMD EPYC).", "Our DFT code, HSE06 single point (4 atoms, 144 k-points): 11 s on 16 vCPUs (AMD EPYC).", "Our DFT code, r²SCAN single point with band energies (4 atoms, 288 k-points, bands at 4 k-points): 7 s on 4 vCPUs (AMD EPYC).", "Our DFT code, r²SCAN DFPT Γ-point phonons, permittivity and Born charges with their ground state (4 atoms, 240 k-points, further k-points of its own for the field's response): 36 s on 4 vCPUs (AMD EPYC).", "pydefect, finite-size charge corrections, 28 runs: 2 to 3 s each on 4 vCPUs, summing to 74 s.", "Its runs, timed or not, include those on the perfect crystal, and the semilocal search for the defect's structures."]}}